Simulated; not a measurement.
{"material": "amorphous SiO₂/largely crystalline HfO₂ with an oxide layer of 75% Ti and 25% Tb", "family": "dipole layers between amorphous silica and largely crystalline hafnia", "design": {"dopant": "Tb", "codopant": "Ti", "share": 75}, "added_cations_1e14_per_cm2": {"Tb": 1.81, "Ti": 5.44}, "method": "Learned potentials made this structure. NEP89 quenched the two films, and PET-MAD relaxed them, and then, with every mass set to 25 u, melted the middle of the stack at 5000 K, held it at 3200 K for 4.5 ps, cooled it to 1400 K in 9 ps and then to 100 K, and relaxed it. r²SCAN in our DFT code at 500 eV (PAW, Γ point, dipole correction) then relaxed it for up to 12 steps, towards 0.12 eV/Å. Atoms tagged 0 stayed where the potentials put them, and those tagged 2 moved as one body. The undoped stacks' and crystalline oxides' values were calculated beforehand in our DFT code, with the same PAW files. A threshold shift is the vacuum step of a blank, which is the same stack with a layer of HfO₂, less this stack's. The learned potential is poor for open 4f shells, so it melted Y in place of Tb, and only the DFT relaxation tells the two apart. There Tb is trivalent, with its 4f electrons held in the core, so their levels are left out of the gap.", "check_against_measurements": "This method missed its check: for six elements, differences between mean shifts were 0.32 V off, where 0.25 was allowed and predicting no change gives 0.44. That supports a large change's direction, and not its size. The other quantities are unchecked. No measured shift was compared for Tb. Measured with Ti alone, in other stacks: about +0.25 V for 1 nm of its oxide (Maeng et al., Applied Physics Letters 96, 082905, 2010).", "limits": "There is no silicon channel, gate metal or fixed charge, and the layer was put at the interface by hand. The potentials have no explicit long-range electrostatics. PET-MAD's energies favour large dipoles more than r²SCAN's do, so it probably exaggerates differences between layers. The slab's free faces can set its gap. The melt's height is fixed by an assumed volume for each oxide, which the added thickness mostly repeats.", "note": "This is one small glass. Its step scatters from glass to glass by 0.6 to 1.2 V, depending on the layer, so only the mean of many is a prediction. A state's shares are as our DFT code divides it among the atoms, and another division would give other shares.", "caution": "Some of these results are doubtful; see the notes after them.", "zero_of_the_shifts": "The blank only adds HfO₂ to HfO₂, which should shift nothing, yet its vacuum step lies 0.26 ± 0.05 V from that of the stack with no layer, for an unknown cause. So the zero of these shifts is unsure by about that much, and those from the blank were mostly more negative than the measured ones. This layer's mean shift is negative from the blank and positive from the stack with no layer, so the calculation doesn't show which way it moves a threshold.", "threshold_shift_of_all_cells_V": {"mean": -0.127, "standard_error": 0.06, "cells": 128, "mean_from_the_stack_with_no_layer": 0.138}, "r2SCAN": {"vacuum_step_hafnia_less_silica_eV": -1.206, "slab_gap_eV": 3.356, "highest_filled_state_shares": {"Si": 0.0, "O": 0.95, "Hf": 0.04, "Tb": 0.0, "Ti": 0.01}, "lowest_empty_state_shares": {"Si": 0.01, "O": 0.21, "Hf": 0.04, "Tb": 0.0, "Ti": 0.74}, "threshold_shift_V": -0.338, "largest_force_left_eV_per_angstrom": 0.09, "dopants": {"Tb": {"effective_coordination_number": 4.8, "oxygen_bond_angstrom": 2.229, "share_of_its_oxygens_on_Si": 0.5, "share_of_its_oxygens_on_Hf": 0.3}, "Ti": {"effective_coordination_number": 4.16, "oxygen_bond_angstrom": 1.864, "share_of_its_oxygens_on_Si": 0.35, "share_of_its_oxygens_on_Hf": 0.48}}, "Si_O_Si_bridges": 41, "oxygens_on_one_Si": 14, "O_O_bonds": 0}, "structure_from_the_learned_potentials": {"cell_angstrom": [10.5, 10.5, 29.0], "elements": "Si O Si Si Si O O O O Si O O Si O O O O O Si O O Si O O Si Si O Si O Si O O O O Si O O Si O Si O O O Si Si O Si Si Si O Si O O O Si O O O O O O O O Si O O O O O Si O O Hf O Hf O O O O O O Hf O O O Hf Hf O Hf O O Hf Hf Hf O O Hf O Hf O O Hf Hf Hf O Hf O O O Hf O O Hf Hf Hf O O O O O O Hf O O Hf O O O O O O O O O O Hf O O Hf Hf O O O O O Tb O O Ti Ti Ti Tb O O O O O Ti O Ti Ti O O O O O O", "tags": "00001001110001000001110011011001110110111000011011000011100110111100100022121212221221212222211121112112212222112212212112211122222111111211111111111111111111111111111", "positions_angstrom": [[8.664, 9.329, 6.245], [10.185, 8.838, 6.184], [7.684, 6.596, 6.098], [7.259, 2.282, 8.524], [4.57, 9.289, 11.639], [2.057, 10.131, 6.166], [5.978, 1.662, 7.73], [2.436, 5.859, 11.256], [10.24, 6.182, 17.584], [2.724, 2.303, 9.178], [9.453, 3.037, 5.251], [3.985, 9.291, 7.641], [4.941, 5.082, 6.271], [9.963, 9.981, 9.754], [10.035, 4.465, 7.5], [1.264, 8.725, 8.23], [8.048, 9.364, 7.765], [1.68, 3.224, 8.297], [7.469, 8.053, 8.564], [3.409, 10.24, 12.364], [3.572, 7.326, 9.441], [6.109, 3.477, 16.553], [6.226, 5.941, 5.755], [8.746, 0.332, 5.634], [5.165, 4.367, 9.241], [3.818, 6.518, 10.824], [8.416, 2.32, 7.408], [8.429, 10.226, 10.289], [4.045, 3.215, 9.44], [5.539, 1.998, 6.184], [4.389, 0.881, 5.914], [8.699, 8.092, 18.844], [0.374, 7.478, 10.395], [7.751, 1.102, 9.622], [3.386, 0.126, 6.955], [2.268, 1.674, 10.64], [0.43, 4.932, 9.924], [2.026, 5.938, 6.118], [5.996, 9.52, 12.254], [4.109, 5.117, 14.934], [6.672, 3.651, 9.229], [6.88, 1.986, 5.261], [7.811, 8.13, 5.497], [4.512, 8.522, 8.942], [0.859, 4.606, 8.414], [8.513, 10.455, 11.909], [2.036, 0.31, 11.533], [1.22, 8.806, 6.608], [0.82, 6.047, 11.05], [4.995, 5.407, 10.514], [9.922, 4.499, 5.871], [8.8, 5.603, 5.476], [1.813, 5.718, 7.719], [5.887, 7.891, 8.424], [0.831, 0.858, 15.948], [6.813, 1.895, 13.113], [4.184, 7.704, 11.92], [4.932, 5.23, 7.875], [3.539, 5.602, 5.653], [1.904, 9.572, 10.513], [6.489, 3.537, 18.162], [0.9, 5.006, 5.355], [4.673, 9.639, 10.083], [0.683, 8.908, 9.708], [7.76, 8.694, 10.048], [4.18, 8.862, 16.716], [4.967, 3.49, 5.96], [1.839, 7.519, 5.865], [0.215, 1.197, 17.399], [8.409, 1.913, 5.837], [7.998, 6.759, 7.712], [3.024, 1.074, 8.199], [6.284, 5.322, 22.223], [7.396, 3.573, 21.933], [3.63, 0.159, 19.808], [10.117, 0.07, 21.735], [7.219, 6.207, 17.459], [7.726, 1.824, 23.747], [4.887, 4.665, 16.388], [4.917, 1.82, 23.699], [10.116, 3.566, 21.731], [3.62, 0.07, 23.322], [5.232, 10.339, 14.639], [2.147, 0.069, 21.93], [7.397, 0.075, 21.933], [5.666, 10.418, 16.616], [1.032, 1.82, 22.212], [6.314, 5.106, 20.169], [1.034, 8.82, 22.215], [2.475, 8.821, 23.744], [2.475, 1.822, 23.738], [8.872, 3.57, 23.32], [1.034, 5.319, 22.213], [8.272, 3.586, 19.431], [8.845, 1.411, 19.531], [1.569, 3.821, 17.481], [6.285, 8.824, 22.221], [2.042, 7.358, 18.486], [10.4, 7.069, 19.4], [8.758, 5.584, 19.812], [4.868, 0.073, 21.739], [3.441, 6.989, 19.834], [1.866, 3.631, 19.383], [8.871, 0.072, 23.322], [7.728, 5.321, 23.749], [8.791, 9.099, 16.299], [10.169, 1.821, 23.691], [4.918, 5.321, 23.697], [2.146, 7.07, 21.931], [6.281, 1.823, 22.222], [2.539, 4.765, 15.005], [4.382, 6.745, 15.022], [3.62, 7.069, 23.323], [3.618, 3.57, 23.322], [0.189, 0.254, 19.17], [10.114, 7.069, 21.731], [4.918, 8.82, 23.694], [3.511, 8.819, 20.401], [2.475, 5.32, 23.743], [1.815, 7.914, 15.66], [6.363, 1.959, 20.156], [8.874, 7.07, 23.323], [7.728, 8.826, 23.748], [1.01, 1.886, 20.092], [5.047, 3.562, 19.644], [3.54, 4.871, 19.543], [4.867, 7.07, 21.738], [10.17, 5.318, 23.688], [4.867, 3.57, 21.739], [2.147, 3.572, 21.926], [10.17, 8.815, 23.691], [2.208, 10.482, 15.905], [0.547, 8.883, 20.146], [6.632, 8.851, 20.163], [3.511, 2.278, 19.547], [7.194, 6.929, 19.422], [1.033, 5.357, 20.116], [7.396, 7.074, 21.938], [7.19, 0.18, 19.446], [5.46, 7.118, 16.726], [7.286, 4.022, 15.597], [2.165, 10.322, 18.589], [8.051, 5.834, 13.249], [0.045, 9.128, 17.49], [7.61, 0.009, 17.484], [3.352, 8.994, 14.621], [5.101, 7.072, 18.701], [9.952, 8.278, 13.245], [6.69, 0.189, 13.462], [9.751, 9.986, 13.311], [9.549, 6.432, 13.837], [6.884, 4.004, 13.468], [10.052, 4.937, 15.164], [0.833, 0.319, 12.591], [9.088, 3.859, 17.753], [6.699, 8.578, 16.329], [10.226, 10.394, 15.176], [1.852, 8.764, 17.183], [0.158, 5.786, 12.465], [8.935, 5.478, 16.706], [1.095, 3.987, 15.751], [0.997, 2.284, 15.158], [5.603, 1.973, 16.322], [8.045, 9.952, 14.476], [8.948, 7.25, 15.554], [5.234, 0.138, 18.625], [4.856, 4.459, 13.705]]}, "structure_after_r2SCAN": {"cell_angstrom": [10.5, 10.5, 29.0], "elements": "Si O Si Si Si O O O O Si O O Si O O O O O Si O O Si O O Si Si O Si O Si O O O O Si O O Si O Si O O O Si Si O Si Si Si O Si O O O Si O O O O O O O O Si O O O O O Si O O Hf O Hf O O O O O O Hf O O O Hf Hf O Hf O O Hf Hf Hf O O Hf O Hf O O Hf Hf Hf O Hf O O O Hf O O Hf Hf Hf O O O O O O Hf O O Hf O O O O O O O O O O Hf O O Hf Hf O O O O O Tb O O Ti Ti Ti Tb O O O O O Ti O Ti Ti O O O O O O", "tags": "00001001110001000001110011011001110110111000011011000011100110111100100022121212221221212222211121112112212222112212212112211122222111111211111111111111111111111111111", "positions_angstrom": [[8.664, 9.329, 6.245], [10.185, 8.838, 6.184], [7.684, 6.596, 6.098], [7.259, 2.282, 8.524], [4.667, 9.343, 11.634], [2.057, 10.131, 6.166], [5.978, 1.662, 7.73], [2.494, 5.907, 11.289], [10.54, 6.863, 17.587], [2.762, 2.336, 9.142], [9.453, 3.037, 5.251], [3.985, 9.291, 7.641], [4.941, 5.082, 6.271], [9.966, 9.996, 9.729], [10.035, 4.465, 7.5], [1.264, 8.725, 8.23], [8.048, 9.364, 7.765], [1.68, 3.224, 8.297], [7.469, 8.053, 8.564], [3.464, 10.315, 12.301], [3.567, 7.342, 9.452], [6.34, 4.113, 16.558], [6.226, 5.941, 5.755], [8.746, 0.332, 5.634], [5.196, 4.386, 9.236], [3.878, 6.551, 10.837], [8.416, 2.32, 7.408], [8.442, 10.243, 10.275], [4.084, 3.232, 9.398], [5.539, 1.998, 6.184], [4.389, 0.881, 5.914], [8.902, 8.806, 18.618], [0.424, 7.511, 10.384], [7.745, 1.103, 9.609], [3.386, 0.126, 6.955], [2.338, 1.755, 10.611], [0.48, 4.964, 9.941], [2.026, 5.938, 6.118], [5.992, 9.718, 12.382], [4.386, 5.746, 14.906], [6.696, 3.667, 9.21], [6.88, 1.986, 5.261], [7.811, 8.13, 5.497], [4.512, 8.522, 8.942], [0.859, 4.606, 8.414], [8.555, 10.562, 11.878], [2.1, 0.41, 11.494], [1.22, 8.806, 6.608], [0.881, 6.098, 11.059], [5.039, 5.43, 10.499], [9.922, 4.499, 5.871], [8.8, 5.603, 5.476], [1.813, 5.718, 7.719], [5.887, 7.891, 8.424], [0.991, 1.439, 15.844], [7.086, 2.238, 13.047], [4.326, 7.748, 11.875], [4.932, 5.23, 7.875], [3.539, 5.602, 5.653], [1.893, 9.653, 10.517], [6.721, 4.235, 18.154], [0.9, 5.006, 5.355], [4.755, 9.65, 10.068], [0.7, 8.943, 9.709], [7.766, 8.706, 10.053], [4.409, 9.526, 16.735], [4.967, 3.49, 5.96], [1.839, 7.519, 5.865], [0.388, 1.828, 17.294], [8.409, 1.913, 5.837], [7.998, 6.759, 7.712], [3.024, 1.074, 8.199], [6.508, 6.104, 22.206], [7.619, 4.354, 21.915], [3.846, 0.935, 19.788], [10.341, 0.852, 21.718], [7.439, 6.845, 17.451], [7.95, 2.605, 23.729], [5.151, 5.334, 16.376], [5.141, 2.602, 23.681], [10.34, 4.347, 21.714], [3.843, 0.852, 23.304], [5.472, 10.948, 14.638], [2.371, 0.851, 21.912], [7.621, 0.856, 21.916], [5.892, 11.08, 16.619], [1.256, 2.601, 22.195], [6.563, 5.853, 20.146], [1.258, 9.602, 22.197], [2.699, 9.603, 23.727], [2.698, 2.604, 23.721], [9.095, 4.352, 23.302], [1.258, 6.1, 22.196], [8.481, 4.339, 19.49], [9.063, 2.156, 19.51], [1.828, 4.443, 17.428], [6.508, 9.606, 22.204], [2.28, 8.104, 18.555], [10.652, 7.837, 19.344], [8.992, 6.384, 19.81], [5.092, 0.854, 21.722], [3.71, 7.767, 19.859], [2.091, 4.402, 19.354], [9.095, 0.854, 23.304], [7.952, 6.103, 23.732], [9.014, 9.646, 16.393], [10.393, 2.603, 23.674], [5.142, 6.103, 23.68], [2.37, 7.852, 21.914], [6.505, 2.605, 22.205], [2.823, 5.346, 14.95], [4.617, 7.381, 14.998], [3.844, 7.851, 23.306], [3.841, 4.352, 23.305], [0.429, 1.021, 19.111], [10.338, 7.851, 21.714], [5.142, 9.601, 23.677], [3.715, 9.603, 20.423], [2.698, 6.102, 23.726], [2.08, 8.502, 15.72], [6.596, 2.74, 20.15], [9.098, 7.852, 23.305], [7.952, 9.608, 23.731], [1.225, 2.662, 20.051], [5.267, 4.333, 19.623], [3.763, 5.642, 19.508], [5.09, 7.852, 21.721], [10.393, 6.1, 23.671], [5.09, 4.352, 21.722], [2.37, 4.354, 21.909], [10.394, 9.597, 23.673], [2.386, 11.088, 15.828], [0.723, 9.67, 20.122], [6.927, 9.611, 20.142], [3.734, 3.049, 19.576], [7.435, 7.684, 19.387], [1.246, 6.111, 20.097], [7.62, 7.855, 21.921], [7.409, 0.954, 19.413], [5.687, 7.758, 16.727], [7.54, 4.546, 15.588], [2.407, 11.097, 18.552], [8.201, 6.335, 13.317], [0.329, 9.768, 17.507], [7.822, 0.71, 17.455], [3.604, 9.573, 14.619], [5.352, 7.817, 18.709], [10.226, 8.63, 13.198], [6.876, 0.532, 13.39], [9.868, 10.315, 13.296], [9.741, 6.863, 13.843], [7.154, 4.399, 13.464], [10.302, 5.509, 15.235], [0.932, 0.611, 12.565], [9.348, 4.561, 17.844], [6.917, 9.216, 16.383], [10.379, 10.92, 15.142], [2.124, 9.447, 17.176], [0.214, 5.947, 12.491], [9.204, 6.148, 16.766], [1.369, 4.556, 15.694], [1.18, 2.865, 15.052], [5.765, 2.632, 16.334], [8.225, 10.348, 14.445], [9.184, 7.824, 15.559], [5.455, 0.881, 18.622], [5.173, 5.055, 13.715]]}, "notes_on_the_results": {"known_limit": "Where our DFT code holds a lanthanide's 4f shell in the core, it uses pslibrary's PAW files with an added f projector. That projector was set by agreement with VASP, so a repeat in VASP isn't wholly independent. "}, "run_times": ["melt and quench of 2 cells with the learned potential PET-MAD, 64 runs (167 atoms): 2,082 to 5,155 s each on 4 vCPUs (AMD EPYC, Intel Xeon).", "r²SCAN relaxation in our DFT code, 128 runs (167 atoms): 120 to 1,335 s each on 16 vCPUs (AMD EPYC, Intel Xeon).", "HSE06 single point in our DFT code, 4 runs (167 atoms): 457 to 1,070 s each on 16 vCPUs (AMD EPYC, Intel Xeon)."]}